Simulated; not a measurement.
{"material": "amorphous Sb₂₁As₁₀Se₆₉", "family": "selector and phase-change alloys", "design": {"base": "Se", "second": "Sb", "second_percent": 21, "third": "As", "third_percent": 10, "fourth": null, "fourth_percent": 0}, "nominal_atomic_percent": {"As": 10.0, "Sb": 21.0, "Se": 69.0}, "method": "A learned potential (a NEP) made 4 melts of about 100 atoms at 1400 K. The DFT code then cooled them on r²SCAN+rVV10's own forces, from 1200 to 300 K at 14 K/ps under 0.3 GPa, at Γ, with large-core PAW datasets, a cutoff of 300 eV, a smearing of 0.15 eV, steps of 10 fs and a loose convergence of the electrons. It then relaxed the atoms and the volume at 0 K, with its usual datasets. The load was chosen to bring six trial glasses near their measured densities when a learned potential cooled them. So fast a quench leaves more disorder than a real glass has, and the composition may really crystallise or unmix. The DFT code calculated the cells in r²SCAN+rVV10 at Γ, without spin. A cell counts as relaxed if no force is over 0.15 eV/Å. A learned potential proposes how the ions follow a strain or a field, and directions in which it slides are pinned. That can leave one cell's modulus a fifth too high. The moduli are Voigt's averages, an upper bound. Neighbours are counted within 0.4 Å of the sum of their covalent radii but not across four-membered rings, and their means are over the atoms. The mean bond length averages each kind of bond's median. The formation energy is from the elements' crystals, in the same build and at the same cutoff but on their own k-meshes, with no correction. The electrons' responses are plain r²SCAN's. ε∞ and the Born charges are by perturbation theory, on a shifted 2×2×2 mesh. The spectrum is the DFT code's, of independent electrons on a 2×2×2 mesh, with the empty bands raised by HSE06's shift. Tauc's line is fitted where α is 100,000 to 400,000 per cm. The index is at 1550 nm, from that spectrum alone. The index leaves out the defects' absorption, below the Tauc gap or under 0.25 eV in r²SCAN. From that cut up to the foot of the range of Tauc's fit, or to 0.2 eV above the cut if that is higher, ε₂ is capped by a curve of Tauc's form, (1 − cut/E)², which is scaled to meet the spectrum there, so that ε₂ falls to zero with no step. That shape is a choice. The index's standard error holds the cut and the cap still. A nearly gapless cell's index can be a fifth from the others'. In plain r²SCAN the mean gap of the cells is 1.02 eV at Γ, but 0.87 eV on the spectrum's mesh, so a gap at Γ can overstate a cell's band gap.", "check_against_measurements": "None of these values has been checked against measurements.", "density_g_per_cm3": {"mean": 4.738, "standard_error": 0.033, "cells": 4}, "youngs_modulus_gpa": null, "refractive_index": {"mean": 2.937, "standard_error": 0.038, "cells": 4}, "static_dielectric_constant": {"mean": 13.905, "standard_error": 1.322, "cells": 3}, "tauc_gap_ev": {"mean": 1.425, "standard_error": 0.016, "cells": 4}, "mean_coordination": {"mean": 2.33, "standard_error": 0.008, "cells": 4}, "mean_bond_length_angstrom": {"mean": 2.519, "standard_error": 0.001, "cells": 4}, "formation_energy_ev_per_atom": {"mean": -0.075, "standard_error": 0.002, "cells": 4}, "reuss_lower_bound_on_youngs_modulus_gpa": null, "neighbours": {"As": {"As": {"number": 0.1, "median_distance_angstrom": 2.462}, "Sb": {"number": 0.075, "median_distance_angstrom": 2.742}, "Se": {"number": 2.825, "median_distance_angstrom": 2.427}}, "Sb": {"As": {"number": 0.036, "median_distance_angstrom": 2.742}, "Se": {"number": 3.024, "median_distance_angstrom": 2.617}}, "Se": {"As": {"number": 0.409, "median_distance_angstrom": 2.427}, "Sb": {"number": 0.92, "median_distance_angstrom": 2.617}, "Se": {"number": 0.681, "median_distance_angstrom": 2.359}}}, "spectrum": {"note": "Near and below the gap it includes the defect states that so fast a quench leaves. There one cell's transition can dominate, and so coarse a mesh can exaggerate it.", "photon_energy_ev": [0.4, 0.9, 1.4, 1.9, 2.4, 2.9, 3.4, 3.9, 4.4], "epsilon_2": [0.0, 0.974, 0.295, 1.731, 5.603, 8.446, 10.277, 10.71, 10.664]}, "each_cells_hse06_gap_between_levels_at_gamma_ev": [1.582, 1.731, 0.595, 1.739], "hse06_shift_of_the_spectrum_ev": 0.454, "each_cells_refractive_index": [3.036, 2.891, 2.954, 2.864], "notes_on_the_results": {"why_null": "Values of youngs_modulus_gpa and reuss_lower_bound_on_youngs_modulus_gpa that aren't known to be sound are left out.", "remarks": ["Cell 3 gave no response to a field. Its gap in r²SCAN is under 0.25 eV, at Γ or on a 2×2×2 mesh, which is too narrow for a response to a field.", "HSE06's highest filled and lowest empty levels at Γ may be a defect's.", "HSE06's shift is how much further apart it puts the six levels on each side of the gap, on average, than r²SCAN does.", "Tauc's line is fitted to the cells' mean r²SCAN spectrum of independent electrons, raised by HSE06's shift, where α is 100,000 to 400,000 cm⁻¹.", "The cells that have a spectrum have a mean density of 4.738 g/cm³.", "The index depends on the place and the shape of its cut. With a linear ramp from 0.2 eV below the cut to 0.2 eV above it, in place of the cap, it would be 2.941."]}, "run_times": ["melt and quench on a learned NEP in LAMMPS, and an anneal on PET-MAD-S 1.6, of which only 4 hot melts are used here, 6 runs (97 to 103 atoms): 1,151 to 1,372 s each on 4 vCPUs (AMD EPYC).", "r²SCAN+rVV10 dynamics in the DFT code, for one of a quench's four stages, 16 runs (97 to 103 atoms): 201 to 318 s each on one H100.", "r²SCAN+rVV10 relaxation, 4 runs (97 to 103 atoms): 121 to 197 s each on 8 vCPUs (AMD EPYC).", "r²SCAN optical spectrum and HSE06 levels in the DFT code, 4 runs (97 to 103 atoms): 208 to 354 s each on 16 vCPUs (Intel Xeon).", "r²SCAN+rVV10 elastic constants in the DFT code, with the ions' moves proposed by the learned potential PET-MAD-S 1.6, 4 runs (97 to 103 atoms): 191 to 436 s each on 16 vCPUs (AMD EPYC, Intel Xeon).", "r²SCAN response to a field in the DFT code, 3 runs (97 to 103 atoms): 22 to 25 s each on one H100.", "r²SCAN+rVV10 force constants in the DFT code, along moves proposed by the learned potential PET-MAD-S 1.6, 3 runs (97 to 103 atoms): 128 to 147 s each on 16 vCPUs (AMD EPYC)."]}